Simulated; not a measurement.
{"series": "Pairs of H in oxygen vacancies in amorphous In–Ga–Zn oxides with In:Ga = 2:1", "what_changes": "Zn's share of the cations, and the rate of cooling where the members' names differ in it", "about": "These values are gathered from the members' own records, and the series may have further members that aren't given here. A pair of members is compared in the methods that have both. The methods disagree on it if two put it in opposite orders, each by more than any stated margin, and it's otherwise too close to tell if one is within that margin. Signs are counted likewise. A percentage is null where the mean size is within the margin. Agreement between methods doesn't show that they're right.", "quantities": [{"quantity": "the share of sites that aren't at charge +2 with the Fermi level at the conduction edge, before any hop, in %", "methods_and_checks": ["Plane-wave PAW DFT, in periodic amorphous cells of about 72 metal atoms that a learned potential quenched and r²SCAN relaxed. r²SCAN found the structures, and the hybrids are single points there. DD-PBE0 has 1/ε∞ of exact exchange, and HISS is a double range-separated hybrid. \"HSE06, relaxed\" is no single point, but has each structure converged again in HSE06. At each charge DFT relaxed starting structures about the site, and for a full shell that stayed there a learned potential proposed more. The lowest form at the site was taken, which needn't be the lowest in the cell. Where hops were searched, it then settled, step by step, into any lower minimum that it reaches with its electrons kept, either over less than 0.2 eV or, if that minimum is no hop away, by a way no higher than its lowest hop. Values are for the settled form unless they say otherwise. At charge 0 only forms with both H on metals were searched, and others may lie lower. At +2, which was searched less widely, the pair is H₂, or one H on metal with a hydroxyl near it. A formation energy has the Fermi level at the conduction edge, counts O from ½O₂ and H from ½H₂ at rest, and has Kumagai and Oba's correction for a charge's images. A level (q/q′) is the Fermi level at which those charges tie. Levels are counted from the same method's conduction edge in the perfect cell, with its atoms at rest, so a negative one is in the gap and a positive one in the band. A site that traps nothing in r²SCAN counts as a donor in the hybrids too, in which no search was made. From each method's conduction edge, 29 levels lay on average 0.57 eV higher in r²SCAN than in the RPA with G₀W₀'s edge, and 0.40 higher in HSE06 (19 and 14% of G₀W₀'s gap). DD-PBE0's and HISS's differed from the RPA's by 2 and 5% of it (root mean squares), though their gaps are 17% wider. In a larger sample r²SCAN's offset from the RPA was about 60% greater in Ga₂O₃ than in In-rich films, and HSE06's 35% (from seven and eight levels), so both probably understate a fall in levels with Ga. Shallow forms may ionise in a larger cell, and are commonest in films with little Ga. We found no measured thermodynamic level or formation energy of this defect in an amorphous film, so those and their trends with composition are unchecked. HSE06's gap of amorphous InGaZnO₄ is 21% under measured ones, and DD-PBE0's and HISS's are 8 to 9% over."], "members": [{"member": "In:Ga:Zn = 2:1:0, cooled at 10 K/ps", "note": "Of 8 sites.", "r²SCAN": 0.0, "HSE06": 0.0, "DD-PBE0": 0.0, "HISS": 0.0}, {"member": "In:Ga:Zn = 2:1:1, cooled at 10 K/ps", "note": "Of 8 sites.", "r²SCAN": 0.0, "HSE06": 0.0, "DD-PBE0": 0.0, "HISS": 0.0}, {"member": "In:Ga:Zn = 4:2:3, cooled at 10 K/ps", "note": "Of 6 sites.", "r²SCAN": 0.0, "HSE06": 0.0, "DD-PBE0": 0.0, "HISS": 0.0}, {"member": "In:Ga:Zn = 2:1:2, cooled at 10 K/ps", "note": "Of 7 sites.", "r²SCAN": 0.0, "HSE06": 0.0, "DD-PBE0": 0.0, "HISS": 0.0}, {"member": "In:Ga:Zn = 2:1:3, cooled at 10 K/ps", "note": "Of 7 sites.", "r²SCAN": 0.0, "HSE06": 0.0, "DD-PBE0": 0.0, "HISS": 0.0}], "agreement": {"margin": 29.0, "all methods": {"on_each_member's_sign": {"agree": 0, "disagree": 0, "too_close_to_tell": 5}, "on_each_pair's_order": {"agree": 0, "disagree": 0, "too_close_to_tell": 10}}, "HSE06 against r²SCAN": {"on_each_member's_sign": {"agree": 0, "disagree": 0, "too_close_to_tell": 5}, "on_each_pair's_order": {"agree": 0, "disagree": 0, "too_close_to_tell": 10}, "mean_difference": 0.0, "mean_absolute_difference_as_percent_of_the_mean_size": null, "mean_absolute_difference_in_changes_between_members_as_percent_of_their_mean_size": null}, "DD-PBE0 against r²SCAN": {"on_each_member's_sign": {"agree": 0, "disagree": 0, "too_close_to_tell": 5}, "on_each_pair's_order": {"agree": 0, "disagree": 0, "too_close_to_tell": 10}, "mean_difference": 0.0, "mean_absolute_difference_as_percent_of_the_mean_size": null, "mean_absolute_difference_in_changes_between_members_as_percent_of_their_mean_size": null}, "HISS against r²SCAN": {"on_each_member's_sign": {"agree": 0, "disagree": 0, "too_close_to_tell": 5}, "on_each_pair's_order": {"agree": 0, "disagree": 0, "too_close_to_tell": 10}, "mean_difference": 0.0, "mean_absolute_difference_as_percent_of_the_mean_size": null, "mean_absolute_difference_in_changes_between_members_as_percent_of_their_mean_size": null}}}, {"quantity": "the mean over sites of the level (+2/0) from the conduction edge, in eV", "methods_and_checks": ["Plane-wave PAW DFT, in periodic amorphous cells of about 72 metal atoms that a learned potential quenched and r²SCAN relaxed. r²SCAN found the structures, and the hybrids are single points there. DD-PBE0 has 1/ε∞ of exact exchange, and HISS is a double range-separated hybrid. \"HSE06, relaxed\" is no single point, but has each structure converged again in HSE06. At each charge DFT relaxed starting structures about the site, and for a full shell that stayed there a learned potential proposed more. The lowest form at the site was taken, which needn't be the lowest in the cell. Where hops were searched, it then settled, step by step, into any lower minimum that it reaches with its electrons kept, either over less than 0.2 eV or, if that minimum is no hop away, by a way no higher than its lowest hop. Values are for the settled form unless they say otherwise. At charge 0 only forms with both H on metals were searched, and others may lie lower. At +2, which was searched less widely, the pair is H₂, or one H on metal with a hydroxyl near it. A formation energy has the Fermi level at the conduction edge, counts O from ½O₂ and H from ½H₂ at rest, and has Kumagai and Oba's correction for a charge's images. A level (q/q′) is the Fermi level at which those charges tie. Levels are counted from the same method's conduction edge in the perfect cell, with its atoms at rest, so a negative one is in the gap and a positive one in the band. A site that has no such form, as one that traps nothing, has no value. Two sites of a cell that give the same values, as where they lead to one form, count once. The methods share their sites, so they can agree on a difference that is only the sites' scatter, and the margin is only about one standard error of a difference. From each method's conduction edge, 29 levels lay on average 0.57 eV higher in r²SCAN than in the RPA with G₀W₀'s edge, and 0.40 higher in HSE06 (19 and 14% of G₀W₀'s gap). DD-PBE0's and HISS's differed from the RPA's by 2 and 5% of it (root mean squares), though their gaps are 17% wider. In a larger sample r²SCAN's offset from the RPA was about 60% greater in Ga₂O₃ than in In-rich films, and HSE06's 35% (from seven and eight levels), so both probably understate a fall in levels with Ga. Shallow forms may ionise in a larger cell, and are commonest in films with little Ga. We found no measured thermodynamic level or formation energy of this defect in an amorphous film, so those and their trends with composition are unchecked. HSE06's gap of amorphous InGaZnO₄ is 21% under measured ones, and DD-PBE0's and HISS's are 8 to 9% over."], "members": [{"member": "In:Ga:Zn = 2:1:0, cooled at 10 K/ps", "note": "Over 7 of 8 sites, with a standard error of about 0.06.", "r²SCAN": 1.05, "HSE06": 0.92, "DD-PBE0": 0.58, "HISS": 0.51, "HSE06, relaxed": 0.87}, {"member": "In:Ga:Zn = 2:1:1, cooled at 10 K/ps", "note": "Over 8 of 8 sites, with a standard error of about 0.07.", "r²SCAN": 0.81, "HSE06": 0.65, "DD-PBE0": 0.27, "HISS": 0.26, "HSE06, relaxed": 0.61}, {"member": "In:Ga:Zn = 4:2:3, cooled at 10 K/ps", "note": "Over 6 of 6 sites, with a standard error of about 0.07.", "r²SCAN": 0.98, "HSE06": 0.8, "DD-PBE0": 0.44, "HISS": 0.43, "HSE06, relaxed": 0.76}, {"member": "In:Ga:Zn = 2:1:2, cooled at 10 K/ps", "note": "Over 7 of 7 sites, with a standard error of about 0.04.", "r²SCAN": 0.9, "HSE06": 0.76, "DD-PBE0": 0.4, "HISS": 0.43}, {"member": "In:Ga:Zn = 2:1:3, cooled at 10 K/ps", "note": "Over 7 of 7 sites, with a standard error of about 0.07.", "r²SCAN": 0.87, "HSE06": 0.74, "DD-PBE0": 0.39, "HISS": 0.39, "HSE06, relaxed": 0.7}], "agreement": {"margin": 0.1, "all methods": {"on_each_member's_sign": {"agree": 5, "disagree": 0}, "on_each_pair's_order": {"agree": 3, "disagree": 0, "too_close_to_tell": 7}}, "HSE06 against r²SCAN": {"on_each_member's_sign": {"agree": 5, "disagree": 0}, "on_each_pair's_order": {"agree": 4, "disagree": 0, "too_close_to_tell": 6}, "mean_difference": -0.148, "mean_absolute_difference_as_percent_of_the_mean_size": 16.1, "mean_absolute_difference_in_changes_between_members_as_percent_of_their_mean_size": 22.0}, "DD-PBE0 against r²SCAN": {"on_each_member's_sign": {"agree": 5, "disagree": 0}, "on_each_pair's_order": {"agree": 4, "disagree": 0, "too_close_to_tell": 6}, "mean_difference": -0.506, "mean_absolute_difference_as_percent_of_the_mean_size": 54.9, "mean_absolute_difference_in_changes_between_members_as_percent_of_their_mean_size": 33.9}, "HISS against r²SCAN": {"on_each_member's_sign": {"agree": 5, "disagree": 0}, "on_each_pair's_order": {"agree": 3, "disagree": 0, "too_close_to_tell": 7}, "mean_difference": -0.518, "mean_absolute_difference_as_percent_of_the_mean_size": 56.2, "mean_absolute_difference_in_changes_between_members_as_percent_of_their_mean_size": 39.0}, "HSE06, relaxed against r²SCAN": {"on_each_member's_sign": {"agree": 4, "disagree": 0}, "on_each_pair's_order": {"agree": 3, "disagree": 0, "too_close_to_tell": 3}, "mean_difference": -0.193, "mean_absolute_difference_as_percent_of_the_mean_size": 20.8, "mean_absolute_difference_in_changes_between_members_as_percent_of_their_mean_size": 20.5}}}, {"quantity": "the mean over sites of the level (+2/0) from the conduction edge once each charge has made the most downhill of its lowest few hops, if any, in eV", "methods_and_checks": ["Plane-wave PAW DFT, in periodic amorphous cells of about 72 metal atoms that a learned potential quenched and r²SCAN relaxed. r²SCAN found the structures, and the hybrids are single points there. DD-PBE0 has 1/ε∞ of exact exchange, and HISS is a double range-separated hybrid. \"HSE06, relaxed\" is no single point, but has each structure converged again in HSE06. At each charge DFT relaxed starting structures about the site, and for a full shell that stayed there a learned potential proposed more. The lowest form at the site was taken, which needn't be the lowest in the cell. Where hops were searched, it then settled, step by step, into any lower minimum that it reaches with its electrons kept, either over less than 0.2 eV or, if that minimum is no hop away, by a way no higher than its lowest hop. Values are for the settled form unless they say otherwise. At charge 0 only forms with both H on metals were searched, and others may lie lower. At +2, which was searched less widely, the pair is H₂, or one H on metal with a hydroxyl near it. A formation energy has the Fermi level at the conduction edge, counts O from ½O₂ and H from ½H₂ at rest, and has Kumagai and Oba's correction for a charge's images. A level (q/q′) is the Fermi level at which those charges tie. Levels are counted from the same method's conduction edge in the perfect cell, with its atoms at rest, so a negative one is in the gap and a positive one in the band. A site that has no such form, as one that traps nothing, has no value. Two sites of a cell that give the same values, as where they lead to one form, count once. The methods share their sites, so they can agree on a difference that is only the sites' scatter, and the margin is only about one standard error of a difference. From each method's conduction edge, 29 levels lay on average 0.57 eV higher in r²SCAN than in the RPA with G₀W₀'s edge, and 0.40 higher in HSE06 (19 and 14% of G₀W₀'s gap). DD-PBE0's and HISS's differed from the RPA's by 2 and 5% of it (root mean squares), though their gaps are 17% wider. In a larger sample r²SCAN's offset from the RPA was about 60% greater in Ga₂O₃ than in In-rich films, and HSE06's 35% (from seven and eight levels), so both probably understate a fall in levels with Ga. Shallow forms may ionise in a larger cell, and are commonest in films with little Ga. We found no measured thermodynamic level or formation energy of this defect in an amorphous film, so those and their trends with composition are unchecked. HSE06's gap of amorphous InGaZnO₄ is 21% under measured ones, and DD-PBE0's and HISS's are 8 to 9% over."], "members": [{"member": "In:Ga:Zn = 2:1:0, cooled at 10 K/ps", "note": "Over 7 of 8 sites, with a standard error of about 0.07.", "r²SCAN": 1.02, "HSE06": 0.89, "DD-PBE0": 0.55, "HISS": 0.48, "HSE06, relaxed": 0.84}, {"member": "In:Ga:Zn = 2:1:1, cooled at 10 K/ps", "note": "Over 8 of 8 sites, with a standard error of about 0.09.", "r²SCAN": 0.75, "HSE06": 0.58, "DD-PBE0": 0.22, "HISS": 0.24, "HSE06, relaxed": 0.54}, {"member": "In:Ga:Zn = 4:2:3, cooled at 10 K/ps", "note": "Over 5 of 6 sites, with a standard error of about 0.11.", "r²SCAN": 0.92, "HSE06": 0.75, "DD-PBE0": 0.39, "HISS": 0.41, "HSE06, relaxed": 0.71}, {"member": "In:Ga:Zn = 2:1:2, cooled at 10 K/ps", "note": "Over 7 of 7 sites, with a standard error of about 0.06.", "r²SCAN": 0.79, "HSE06": 0.62, "DD-PBE0": 0.27, "HISS": 0.31}, {"member": "In:Ga:Zn = 2:1:3, cooled at 10 K/ps", "note": "Over 7 of 7 sites, with a standard error of about 0.07.", "r²SCAN": 0.85, "HSE06": 0.71, "DD-PBE0": 0.37, "HISS": 0.38, "HSE06, relaxed": 0.68}], "agreement": {"margin": 0.15, "all methods": {"on_each_member's_sign": {"agree": 5, "disagree": 0}, "on_each_pair's_order": {"agree": 3, "disagree": 0, "too_close_to_tell": 7}}, "HSE06 against r²SCAN": {"on_each_member's_sign": {"agree": 5, "disagree": 0}, "on_each_pair's_order": {"agree": 4, "disagree": 0, "too_close_to_tell": 6}, "mean_difference": -0.156, "mean_absolute_difference_as_percent_of_the_mean_size": 18.0, "mean_absolute_difference_in_changes_between_members_as_percent_of_their_mean_size": null}, "DD-PBE0 against r²SCAN": {"on_each_member's_sign": {"agree": 5, "disagree": 0}, "on_each_pair's_order": {"agree": 4, "disagree": 0, "too_close_to_tell": 6}, "mean_difference": -0.506, "mean_absolute_difference_as_percent_of_the_mean_size": 58.4, "mean_absolute_difference_in_changes_between_members_as_percent_of_their_mean_size": null}, "HISS against r²SCAN": {"on_each_member's_sign": {"agree": 5, "disagree": 0}, "on_each_pair's_order": {"agree": 3, "disagree": 0, "too_close_to_tell": 7}, "mean_difference": -0.502, "mean_absolute_difference_as_percent_of_the_mean_size": 58.0, "mean_absolute_difference_in_changes_between_members_as_percent_of_their_mean_size": null}, "HSE06, relaxed against r²SCAN": {"on_each_member's_sign": {"agree": 4, "disagree": 0}, "on_each_pair's_order": {"agree": 3, "disagree": 0, "too_close_to_tell": 3}, "mean_difference": -0.193, "mean_absolute_difference_as_percent_of_the_mean_size": 21.8, "mean_absolute_difference_in_changes_between_members_as_percent_of_their_mean_size": null}}}, {"quantity": "the mean over sites of the formation energy at charge +2, in eV", "methods_and_checks": ["Plane-wave PAW DFT, in periodic amorphous cells of about 72 metal atoms that a learned potential quenched and r²SCAN relaxed. r²SCAN found the structures, and the hybrids are single points there. DD-PBE0 has 1/ε∞ of exact exchange, and HISS is a double range-separated hybrid. \"HSE06, relaxed\" is no single point, but has each structure converged again in HSE06. At each charge DFT relaxed starting structures about the site, and for a full shell that stayed there a learned potential proposed more. The lowest form at the site was taken, which needn't be the lowest in the cell. Where hops were searched, it then settled, step by step, into any lower minimum that it reaches with its electrons kept, either over less than 0.2 eV or, if that minimum is no hop away, by a way no higher than its lowest hop. Values are for the settled form unless they say otherwise. At charge 0 only forms with both H on metals were searched, and others may lie lower. At +2, which was searched less widely, the pair is H₂, or one H on metal with a hydroxyl near it. A formation energy has the Fermi level at the conduction edge, counts O from ½O₂ and H from ½H₂ at rest, and has Kumagai and Oba's correction for a charge's images. A level (q/q′) is the Fermi level at which those charges tie. Levels are counted from the same method's conduction edge in the perfect cell, with its atoms at rest, so a negative one is in the gap and a positive one in the band. A site that has no such form, as one that traps nothing, has no value. Two sites of a cell that give the same values, as where they lead to one form, count once. The methods share their sites, so they can agree on a difference that is only the sites' scatter, and the margin is only about one standard error of a difference. From each method's conduction edge, 29 levels lay on average 0.57 eV higher in r²SCAN than in the RPA with G₀W₀'s edge, and 0.40 higher in HSE06 (19 and 14% of G₀W₀'s gap). DD-PBE0's and HISS's differed from the RPA's by 2 and 5% of it (root mean squares), though their gaps are 17% wider. In a larger sample r²SCAN's offset from the RPA was about 60% greater in Ga₂O₃ than in In-rich films, and HSE06's 35% (from seven and eight levels), so both probably understate a fall in levels with Ga. Shallow forms may ionise in a larger cell, and are commonest in films with little Ga. We found no measured thermodynamic level or formation energy of this defect in an amorphous film, so those and their trends with composition are unchecked. HSE06's gap of amorphous InGaZnO₄ is 21% under measured ones, and DD-PBE0's and HISS's are 8 to 9% over."], "members": [{"member": "In:Ga:Zn = 2:1:0, cooled at 10 K/ps", "note": "Over 8 of 8 sites, with a standard error of about 0.14.", "r²SCAN": 2.18, "HSE06": 2.27, "DD-PBE0": 2.95, "HISS": 3.24, "HSE06, relaxed": 2.37}, {"member": "In:Ga:Zn = 2:1:1, cooled at 10 K/ps", "note": "Over 8 of 8 sites, with a standard error of about 0.22.", "r²SCAN": 2.48, "HSE06": 2.67, "DD-PBE0": 3.41, "HISS": 3.65, "HSE06, relaxed": 2.74}, {"member": "In:Ga:Zn = 4:2:3, cooled at 10 K/ps", "note": "Over 6 of 6 sites, with a standard error of about 0.15.", "r²SCAN": 2.05, "HSE06": 2.21, "DD-PBE0": 2.94, "HISS": 3.11, "HSE06, relaxed": 2.28}, {"member": "In:Ga:Zn = 2:1:2, cooled at 10 K/ps", "note": "Over 7 of 7 sites, with a standard error of about 0.17.", "r²SCAN": 2.19, "HSE06": 2.35, "DD-PBE0": 3.07, "HISS": 3.23}, {"member": "In:Ga:Zn = 2:1:3, cooled at 10 K/ps", "note": "Over 7 of 7 sites, with a standard error of about 0.21.", "r²SCAN": 2.15, "HSE06": 2.27, "DD-PBE0": 2.96, "HISS": 3.13, "HSE06, relaxed": 2.33}], "agreement": {"margin": 0.3, "all methods": {"on_each_member's_sign": {"agree": 5, "disagree": 0}, "on_each_pair's_order": {"agree": 2, "disagree": 0, "too_close_to_tell": 8}}, "HSE06 against r²SCAN": {"on_each_member's_sign": {"agree": 5, "disagree": 0}, "on_each_pair's_order": {"agree": 2, "disagree": 0, "too_close_to_tell": 8}, "mean_difference": 0.144, "mean_absolute_difference_as_percent_of_the_mean_size": 6.5, "mean_absolute_difference_in_changes_between_members_as_percent_of_their_mean_size": null}, "DD-PBE0 against r²SCAN": {"on_each_member's_sign": {"agree": 5, "disagree": 0}, "on_each_pair's_order": {"agree": 2, "disagree": 0, "too_close_to_tell": 8}, "mean_difference": 0.856, "mean_absolute_difference_as_percent_of_the_mean_size": 38.7, "mean_absolute_difference_in_changes_between_members_as_percent_of_their_mean_size": null}, "HISS against r²SCAN": {"on_each_member's_sign": {"agree": 5, "disagree": 0}, "on_each_pair's_order": {"agree": 2, "disagree": 0, "too_close_to_tell": 8}, "mean_difference": 1.06, "mean_absolute_difference_as_percent_of_the_mean_size": 48.1, "mean_absolute_difference_in_changes_between_members_as_percent_of_their_mean_size": null}, "HSE06, relaxed against r²SCAN": {"on_each_member's_sign": {"agree": 4, "disagree": 0}, "on_each_pair's_order": {"agree": 2, "disagree": 0, "too_close_to_tell": 4}, "mean_difference": 0.215, "mean_absolute_difference_as_percent_of_the_mean_size": 9.7, "mean_absolute_difference_in_changes_between_members_as_percent_of_their_mean_size": null}}}, {"quantity": "the mean over sites of the formation energy at charge 0, in eV", "methods_and_checks": ["Plane-wave PAW DFT, in periodic amorphous cells of about 72 metal atoms that a learned potential quenched and r²SCAN relaxed. r²SCAN found the structures, and the hybrids are single points there. DD-PBE0 has 1/ε∞ of exact exchange, and HISS is a double range-separated hybrid. \"HSE06, relaxed\" is no single point, but has each structure converged again in HSE06. At each charge DFT relaxed starting structures about the site, and for a full shell that stayed there a learned potential proposed more. The lowest form at the site was taken, which needn't be the lowest in the cell. Where hops were searched, it then settled, step by step, into any lower minimum that it reaches with its electrons kept, either over less than 0.2 eV or, if that minimum is no hop away, by a way no higher than its lowest hop. Values are for the settled form unless they say otherwise. At charge 0 only forms with both H on metals were searched, and others may lie lower. At +2, which was searched less widely, the pair is H₂, or one H on metal with a hydroxyl near it. A formation energy has the Fermi level at the conduction edge, counts O from ½O₂ and H from ½H₂ at rest, and has Kumagai and Oba's correction for a charge's images. A level (q/q′) is the Fermi level at which those charges tie. Levels are counted from the same method's conduction edge in the perfect cell, with its atoms at rest, so a negative one is in the gap and a positive one in the band. A site that has no such form, as one that traps nothing, has no value. Two sites of a cell that give the same values, as where they lead to one form, count once. The methods share their sites, so they can agree on a difference that is only the sites' scatter, and the margin is only about one standard error of a difference. From each method's conduction edge, 29 levels lay on average 0.57 eV higher in r²SCAN than in the RPA with G₀W₀'s edge, and 0.40 higher in HSE06 (19 and 14% of G₀W₀'s gap). DD-PBE0's and HISS's differed from the RPA's by 2 and 5% of it (root mean squares), though their gaps are 17% wider. In a larger sample r²SCAN's offset from the RPA was about 60% greater in Ga₂O₃ than in In-rich films, and HSE06's 35% (from seven and eight levels), so both probably understate a fall in levels with Ga. Shallow forms may ionise in a larger cell, and are commonest in films with little Ga. We found no measured thermodynamic level or formation energy of this defect in an amorphous film, so those and their trends with composition are unchecked. HSE06's gap of amorphous InGaZnO₄ is 21% under measured ones, and DD-PBE0's and HISS's are 8 to 9% over."], "members": [{"member": "In:Ga:Zn = 2:1:0, cooled at 10 K/ps", "note": "Over 7 of 8 sites, with a standard error of about 0.06.", "r²SCAN": 4.23, "HSE06": 4.05, "DD-PBE0": 4.05, "HISS": 4.21, "HSE06, relaxed": 4.06}, {"member": "In:Ga:Zn = 2:1:1, cooled at 10 K/ps", "note": "Over 8 of 8 sites, with a standard error of about 0.14.", "r²SCAN": 4.1, "HSE06": 3.96, "DD-PBE0": 3.96, "HISS": 4.18, "HSE06, relaxed": 3.96}, {"member": "In:Ga:Zn = 4:2:3, cooled at 10 K/ps", "note": "Over 6 of 6 sites, with a standard error of about 0.18.", "r²SCAN": 4.02, "HSE06": 3.82, "DD-PBE0": 3.82, "HISS": 3.97, "HSE06, relaxed": 3.81}, {"member": "In:Ga:Zn = 2:1:2, cooled at 10 K/ps", "note": "Over 7 of 7 sites, with a standard error of about 0.13.", "r²SCAN": 4.0, "HSE06": 3.87, "DD-PBE0": 3.87, "HISS": 4.08, "HSE06, relaxed": 3.86}, {"member": "In:Ga:Zn = 2:1:3, cooled at 10 K/ps", "note": "Over 7 of 7 sites, with a standard error of about 0.19.", "r²SCAN": 3.89, "HSE06": 3.74, "DD-PBE0": 3.74, "HISS": 3.91, "HSE06, relaxed": 3.73}], "agreement": {"margin": 0.27, "all methods": {"on_each_member's_sign": {"agree": 5, "disagree": 0}, "on_each_pair's_order": {"agree": 1, "disagree": 0, "too_close_to_tell": 9}}, "HSE06 against r²SCAN": {"on_each_member's_sign": {"agree": 5, "disagree": 0}, "on_each_pair's_order": {"agree": 1, "disagree": 0, "too_close_to_tell": 9}, "mean_difference": -0.16, "mean_absolute_difference_as_percent_of_the_mean_size": 4.0, "mean_absolute_difference_in_changes_between_members_as_percent_of_their_mean_size": null}, "DD-PBE0 against r²SCAN": {"on_each_member's_sign": {"agree": 5, "disagree": 0}, "on_each_pair's_order": {"agree": 1, "disagree": 0, "too_close_to_tell": 9}, "mean_difference": -0.16, "mean_absolute_difference_as_percent_of_the_mean_size": 4.0, "mean_absolute_difference_in_changes_between_members_as_percent_of_their_mean_size": null}, "HISS against r²SCAN": {"on_each_member's_sign": {"agree": 5, "disagree": 0}, "on_each_pair's_order": {"agree": 1, "disagree": 0, "too_close_to_tell": 9}, "mean_difference": 0.022, "mean_absolute_difference_as_percent_of_the_mean_size": 1.2, "mean_absolute_difference_in_changes_between_members_as_percent_of_their_mean_size": null}, "HSE06, relaxed against r²SCAN": {"on_each_member's_sign": {"agree": 5, "disagree": 0}, "on_each_pair's_order": {"agree": 1, "disagree": 0, "too_close_to_tell": 9}, "mean_difference": -0.164, "mean_absolute_difference_as_percent_of_the_mean_size": 4.1, "mean_absolute_difference_in_changes_between_members_as_percent_of_their_mean_size": null}}}, {"quantity": "the mean over sites of the energy of filling the same site's vacancy from H₂, from charge 0 to 0, for each H and with electrons at the conduction edge, in eV", "methods_and_checks": ["Plane-wave PAW DFT, in periodic amorphous cells of about 72 metal atoms that a learned potential quenched and r²SCAN relaxed. r²SCAN found the structures, and the hybrids are single points there. DD-PBE0 has 1/ε∞ of exact exchange, and HISS is a double range-separated hybrid. \"HSE06, relaxed\" is no single point, but has each structure converged again in HSE06. At each charge DFT relaxed starting structures about the site, and for a full shell that stayed there a learned potential proposed more. The lowest form at the site was taken, which needn't be the lowest in the cell. Where hops were searched, it then settled, step by step, into any lower minimum that it reaches with its electrons kept, either over less than 0.2 eV or, if that minimum is no hop away, by a way no higher than its lowest hop. Values are for the settled form unless they say otherwise. At charge 0 only forms with both H on metals were searched, and others may lie lower. At +2, which was searched less widely, the pair is H₂, or one H on metal with a hydroxyl near it. A formation energy has the Fermi level at the conduction edge, counts O from ½O₂ and H from ½H₂ at rest, and has Kumagai and Oba's correction for a charge's images. A level (q/q′) is the Fermi level at which those charges tie. Levels are counted from the same method's conduction edge in the perfect cell, with its atoms at rest, so a negative one is in the gap and a positive one in the band. A site that has no such form, as one that traps nothing, has no value. Two sites of a cell that give the same values, as where they lead to one form, count once. The methods share their sites, so they can agree on a difference that is only the sites' scatter, and the margin is only about one standard error of a difference. From each method's conduction edge, 29 levels lay on average 0.57 eV higher in r²SCAN than in the RPA with G₀W₀'s edge, and 0.40 higher in HSE06 (19 and 14% of G₀W₀'s gap). DD-PBE0's and HISS's differed from the RPA's by 2 and 5% of it (root mean squares), though their gaps are 17% wider. In a larger sample r²SCAN's offset from the RPA was about 60% greater in Ga₂O₃ than in In-rich films, and HSE06's 35% (from seven and eight levels), so both probably understate a fall in levels with Ga. Shallow forms may ionise in a larger cell, and are commonest in films with little Ga. We found no measured thermodynamic level or formation energy of this defect in an amorphous film, so those and their trends with composition are unchecked. HSE06's gap of amorphous InGaZnO₄ is 21% under measured ones, and DD-PBE0's and HISS's are 8 to 9% over."], "members": [{"member": "In:Ga:Zn = 2:1:0, cooled at 10 K/ps", "note": "Over 4 of 8 sites, with a standard error of about 0.11.", "r²SCAN": 0.14, "HSE06": 0.16, "DD-PBE0": 0.13, "HISS": -0.02, "HSE06, relaxed": 0.16}, {"member": "In:Ga:Zn = 2:1:1, cooled at 10 K/ps", "note": "Over 7 of 8 sites, with a standard error of about 0.07.", "r²SCAN": 0.21, "HSE06": 0.24, "DD-PBE0": 0.22, "HISS": 0.12, "HSE06, relaxed": 0.24}, {"member": "In:Ga:Zn = 4:2:3, cooled at 10 K/ps", "note": "Over 5 of 6 sites, with a standard error of about 0.05.", "r²SCAN": 0.23, "HSE06": 0.25, "DD-PBE0": 0.22, "HISS": 0.11, "HSE06, relaxed": 0.25}, {"member": "In:Ga:Zn = 2:1:2, cooled at 10 K/ps", "note": "Over 7 of 7 sites, with a standard error of about 0.08.", "r²SCAN": 0.12, "HSE06": 0.17, "DD-PBE0": 0.15, "HISS": 0.07, "HSE06, relaxed": 0.17}, {"member": "In:Ga:Zn = 2:1:3, cooled at 10 K/ps", "note": "Over 5 of 7 sites, with a standard error of about 0.15.", "r²SCAN": 0.19, "HSE06": 0.2, "DD-PBE0": 0.18, "HISS": 0.04, "HSE06, relaxed": 0.22}], "agreement": {"margin": 0.22, "all methods": {"on_each_member's_sign": {"agree": 0, "disagree": 0, "too_close_to_tell": 5}, "on_each_pair's_order": {"agree": 0, "disagree": 0, "too_close_to_tell": 10}}, "HSE06 against r²SCAN": {"on_each_member's_sign": {"agree": 1, "disagree": 0, "too_close_to_tell": 4}, "on_each_pair's_order": {"agree": 0, "disagree": 0, "too_close_to_tell": 10}, "mean_difference": 0.026, "mean_absolute_difference_as_percent_of_the_mean_size": null, "mean_absolute_difference_in_changes_between_members_as_percent_of_their_mean_size": null}, "DD-PBE0 against r²SCAN": {"on_each_member's_sign": {"agree": 0, "disagree": 0, "too_close_to_tell": 5}, "on_each_pair's_order": {"agree": 0, "disagree": 0, "too_close_to_tell": 10}, "mean_difference": 0.002, "mean_absolute_difference_as_percent_of_the_mean_size": null, "mean_absolute_difference_in_changes_between_members_as_percent_of_their_mean_size": null}, "HISS against r²SCAN": {"on_each_member's_sign": {"agree": 0, "disagree": 0, "too_close_to_tell": 5}, "on_each_pair's_order": {"agree": 0, "disagree": 0, "too_close_to_tell": 10}, "mean_difference": -0.114, "mean_absolute_difference_as_percent_of_the_mean_size": null, "mean_absolute_difference_in_changes_between_members_as_percent_of_their_mean_size": null}, "HSE06, relaxed against r²SCAN": {"on_each_member's_sign": {"agree": 1, "disagree": 0, "too_close_to_tell": 4}, "on_each_pair's_order": {"agree": 0, "disagree": 0, "too_close_to_tell": 10}, "mean_difference": 0.03, "mean_absolute_difference_as_percent_of_the_mean_size": null, "mean_absolute_difference_in_changes_between_members_as_percent_of_their_mean_size": null}}}, {"quantity": "the mean over sites of the energy of filling the same site's vacancy from H₂, from charge +2 to 0, for each H and with electrons at the conduction edge, in eV", "methods_and_checks": ["Plane-wave PAW DFT, in periodic amorphous cells of about 72 metal atoms that a learned potential quenched and r²SCAN relaxed. r²SCAN found the structures, and the hybrids are single points there. DD-PBE0 has 1/ε∞ of exact exchange, and HISS is a double range-separated hybrid. \"HSE06, relaxed\" is no single point, but has each structure converged again in HSE06. At each charge DFT relaxed starting structures about the site, and for a full shell that stayed there a learned potential proposed more. The lowest form at the site was taken, which needn't be the lowest in the cell. Where hops were searched, it then settled, step by step, into any lower minimum that it reaches with its electrons kept, either over less than 0.2 eV or, if that minimum is no hop away, by a way no higher than its lowest hop. Values are for the settled form unless they say otherwise. At charge 0 only forms with both H on metals were searched, and others may lie lower. At +2, which was searched less widely, the pair is H₂, or one H on metal with a hydroxyl near it. A formation energy has the Fermi level at the conduction edge, counts O from ½O₂ and H from ½H₂ at rest, and has Kumagai and Oba's correction for a charge's images. A level (q/q′) is the Fermi level at which those charges tie. Levels are counted from the same method's conduction edge in the perfect cell, with its atoms at rest, so a negative one is in the gap and a positive one in the band. A site that has no such form, as one that traps nothing, has no value. Two sites of a cell that give the same values, as where they lead to one form, count once. The methods share their sites, so they can agree on a difference that is only the sites' scatter, and the margin is only about one standard error of a difference. From each method's conduction edge, 29 levels lay on average 0.57 eV higher in r²SCAN than in the RPA with G₀W₀'s edge, and 0.40 higher in HSE06 (19 and 14% of G₀W₀'s gap). DD-PBE0's and HISS's differed from the RPA's by 2 and 5% of it (root mean squares), though their gaps are 17% wider. In a larger sample r²SCAN's offset from the RPA was about 60% greater in Ga₂O₃ than in In-rich films, and HSE06's 35% (from seven and eight levels), so both probably understate a fall in levels with Ga. Shallow forms may ionise in a larger cell, and are commonest in films with little Ga. We found no measured thermodynamic level or formation energy of this defect in an amorphous film, so those and their trends with composition are unchecked. HSE06's gap of amorphous InGaZnO₄ is 21% under measured ones, and DD-PBE0's and HISS's are 8 to 9% over."], "members": [{"member": "In:Ga:Zn = 2:1:0, cooled at 10 K/ps", "note": "Over 4 of 8 sites, with a standard error of about 0.10.", "r²SCAN": 0.7, "HSE06": 0.56, "DD-PBE0": 0.21, "HISS": 0.07}, {"member": "In:Ga:Zn = 2:1:1, cooled at 10 K/ps", "note": "Over 7 of 8 sites, with a standard error of about 0.10.", "r²SCAN": 0.36, "HSE06": 0.17, "DD-PBE0": -0.22, "HISS": -0.32, "HSE06, relaxed": 0.13}, {"member": "In:Ga:Zn = 4:2:3, cooled at 10 K/ps", "note": "Over 6 of 6 sites, with a standard error of about 0.07.", "r²SCAN": 0.56, "HSE06": 0.37, "DD-PBE0": -0.01, "HISS": -0.07, "HSE06, relaxed": 0.33}, {"member": "In:Ga:Zn = 2:1:2, cooled at 10 K/ps", "note": "Over 6 of 7 sites, with a standard error of about 0.12.", "r²SCAN": 0.34, "HSE06": 0.21, "DD-PBE0": -0.16, "HISS": -0.19, "HSE06, relaxed": 0.17}, {"member": "In:Ga:Zn = 2:1:3, cooled at 10 K/ps", "note": "Over 4 of 7 sites, with a standard error of about 0.12.", "r²SCAN": 0.58, "HSE06": 0.42, "DD-PBE0": 0.06, "HISS": -0.02, "HSE06, relaxed": 0.39}], "agreement": {"margin": 0.17, "all methods": {"on_each_member's_sign": {"agree": 0, "disagree": 2, "too_close_to_tell": 3}, "on_each_pair's_order": {"agree": 4, "disagree": 0, "too_close_to_tell": 6}}, "HSE06 against r²SCAN": {"on_each_member's_sign": {"agree": 4, "disagree": 0, "too_close_to_tell": 1}, "on_each_pair's_order": {"agree": 5, "disagree": 0, "too_close_to_tell": 5}, "mean_difference": -0.162, "mean_absolute_difference_as_percent_of_the_mean_size": 31.9, "mean_absolute_difference_in_changes_between_members_as_percent_of_their_mean_size": 18.1}, "DD-PBE0 against r²SCAN": {"on_each_member's_sign": {"agree": 1, "disagree": 1, "too_close_to_tell": 3}, "on_each_pair's_order": {"agree": 5, "disagree": 0, "too_close_to_tell": 5}, "mean_difference": -0.532, "mean_absolute_difference_as_percent_of_the_mean_size": 104.7, "mean_absolute_difference_in_changes_between_members_as_percent_of_their_mean_size": 26.6}, "HISS against r²SCAN": {"on_each_member's_sign": {"agree": 0, "disagree": 2, "too_close_to_tell": 3}, "on_each_pair's_order": {"agree": 4, "disagree": 0, "too_close_to_tell": 6}, "mean_difference": -0.614, "mean_absolute_difference_as_percent_of_the_mean_size": 120.9, "mean_absolute_difference_in_changes_between_members_as_percent_of_their_mean_size": 35.1}, "HSE06, relaxed against r²SCAN": {"on_each_member's_sign": {"agree": 2, "disagree": 0, "too_close_to_tell": 2}, "on_each_pair's_order": {"agree": 3, "disagree": 0, "too_close_to_tell": 3}, "mean_difference": -0.205, "mean_absolute_difference_as_percent_of_the_mean_size": 44.6, "mean_absolute_difference_in_changes_between_members_as_percent_of_their_mean_size": null}}}, {"quantity": "the mean over sites of the barrier of the lowest hop found at charge 0 (H moves among the metals), in eV", "methods_and_checks": ["Plane-wave PAW DFT, in periodic amorphous cells of about 72 metal atoms that a learned potential quenched and r²SCAN relaxed. r²SCAN found the structures, and the hybrids are single points there. DD-PBE0 has 1/ε∞ of exact exchange, and HISS is a double range-separated hybrid. \"HSE06, relaxed\" is no single point, but has each structure converged again in HSE06. At each charge DFT relaxed starting structures about the site, and for a full shell that stayed there a learned potential proposed more. The lowest form at the site was taken, which needn't be the lowest in the cell. Where hops were searched, it then settled, step by step, into any lower minimum that it reaches with its electrons kept, either over less than 0.2 eV or, if that minimum is no hop away, by a way no higher than its lowest hop. Values are for the settled form unless they say otherwise. At charge 0 only forms with both H on metals were searched, and others may lie lower. At +2, which was searched less widely, the pair is H₂, or one H on metal with a hydroxyl near it. A hop moves an O or H by over 1.5 Å to another site, or changes what an H is bonded to. It keeps any trapped electrons at every minimum and saddle on its way, and in r²SCAN has a barrier back of at least 0.15 eV. Its barrier is r²SCAN's highest saddle over the start, with no zero-point energy or correction for images. Where it has several, those within 0.1 eV of that one were tested too, and some lower ones, as where its prefactor is large. Its rate adds the waiting time over any of them that lengthens the wait by a quarter or more in some method. An untested one may still be the slowest. A rate is along that one way, and counts no time in any minimum but the start. A hop's end may fall further. A single hop may be undone, so these aren't the activation energies of diffusion. A hop is a site's lowest of its sort in r²SCAN, even where the defect would sooner ionise. A site has no value where none of that sort was converged, and may have none where its search suggests a lower one, so those that have one needn't be typical. Nor has it one in a method in which the hop is shallow, with a filled level at its start or a counted saddle over the conduction edge or within 0.3 eV of it. Two sites of a cell that give the same values, as where they lead to one form, count once. The methods share their sites, so they can agree on a difference that is only the sites' scatter, and the margin is only about one standard error of a difference. Against the RPA at the same structures, 36 barriers of defects with H were on average 12% lower in r²SCAN, and 7 to 8% in HSE06 and DD-PBE0, while HISS's scattered by 12%. For 24 of bare vacancies, the root mean square difference was 5% in HSE06 and DD-PBE0, 10% in r²SCAN and 14% in HISS. Converged again in cells eight times as large, in r²SCAN at the lower cutoff, 61 barriers moved by 0.10 eV (root mean square; 12% of their mean), and most where the defect rearranges the film widely. Nine more had saddles whose filled level lay over r²SCAN's conduction edge or within 0.3 eV of it, and at least four of those ionised. Even with their electrons kept at the defect, the nine fell by 25% on average (17% in HSE06 at those structures), and two by over 75%. We found no measured barrier or rate that is known to be this defect's, so these values are unchecked. Models of films' anneals and transistors' drift that were built on like calculations have missed their tests against measurements."], "members": [{"member": "In:Ga:Zn = 2:1:0, cooled at 10 K/ps", "note": "Over 6 of 8 sites, with a standard error of about 0.21. In r²SCAN the defect would probably ionise first at 4 of them.", "r²SCAN": 0.92, "HSE06": 0.92, "DD-PBE0": 0.93, "HISS": 0.98, "HSE06, relaxed": 0.93}, {"member": "In:Ga:Zn = 2:1:1, cooled at 10 K/ps", "note": "Over 8 of 8 sites, with a standard error of about 0.09.", "r²SCAN": 0.53, "HSE06": 0.54, "DD-PBE0": 0.54, "HISS": 0.58, "HSE06, relaxed": 0.53}, {"member": "In:Ga:Zn = 4:2:3, cooled at 10 K/ps", "note": "Over 6 of 6 sites, with a standard error of about 0.17. In r²SCAN the defect would probably ionise first at 1 of them.", "r²SCAN": 0.63, "HSE06": 0.66, "DD-PBE0": 0.67, "HISS": 0.74, "HSE06, relaxed": 0.67}, {"member": "In:Ga:Zn = 2:1:2, cooled at 10 K/ps", "note": "Over 6 of 7 sites, with a standard error of about 0.07.", "r²SCAN": 0.54, "HSE06": 0.55, "DD-PBE0": 0.56, "HISS": 0.61, "HSE06, relaxed": 0.55}, {"member": "In:Ga:Zn = 2:1:3, cooled at 10 K/ps", "note": "Over 7 of 7 sites, with a standard error of about 0.23.", "r²SCAN": 0.65, "HSE06": 0.65, "DD-PBE0": 0.65, "HISS": 0.65, "HSE06, relaxed": 0.65}], "agreement": {"margin": 0.33, "all methods": {"on_each_member's_sign": {"agree": 5, "disagree": 0}, "on_each_pair's_order": {"agree": 2, "disagree": 0, "too_close_to_tell": 8}}, "HSE06 against r²SCAN": {"on_each_member's_sign": {"agree": 5, "disagree": 0}, "on_each_pair's_order": {"agree": 2, "disagree": 0, "too_close_to_tell": 8}, "mean_difference": 0.01, "mean_absolute_difference_as_percent_of_the_mean_size": 1.5, "mean_absolute_difference_in_changes_between_members_as_percent_of_their_mean_size": null}, "DD-PBE0 against r²SCAN": {"on_each_member's_sign": {"agree": 5, "disagree": 0}, "on_each_pair's_order": {"agree": 2, "disagree": 0, "too_close_to_tell": 8}, "mean_difference": 0.016, "mean_absolute_difference_as_percent_of_the_mean_size": 2.4, "mean_absolute_difference_in_changes_between_members_as_percent_of_their_mean_size": null}, "HISS against r²SCAN": {"on_each_member's_sign": {"agree": 5, "disagree": 0}, "on_each_pair's_order": {"agree": 2, "disagree": 0, "too_close_to_tell": 8}, "mean_difference": 0.058, "mean_absolute_difference_as_percent_of_the_mean_size": 8.9, "mean_absolute_difference_in_changes_between_members_as_percent_of_their_mean_size": null}, "HSE06, relaxed against r²SCAN": {"on_each_member's_sign": {"agree": 5, "disagree": 0}, "on_each_pair's_order": {"agree": 2, "disagree": 0, "too_close_to_tell": 8}, "mean_difference": 0.012, "mean_absolute_difference_as_percent_of_the_mean_size": 1.8, "mean_absolute_difference_in_changes_between_members_as_percent_of_their_mean_size": null}}}, {"quantity": "the mean over sites of log10 of the rate per second of the lowest hop found at charge 0 (H moves among the metals), at 400 °C", "methods_and_checks": ["Plane-wave PAW DFT, in periodic amorphous cells of about 72 metal atoms that a learned potential quenched and r²SCAN relaxed. r²SCAN found the structures, and the hybrids are single points there. DD-PBE0 has 1/ε∞ of exact exchange, and HISS is a double range-separated hybrid. \"HSE06, relaxed\" is no single point, but has each structure converged again in HSE06. At each charge DFT relaxed starting structures about the site, and for a full shell that stayed there a learned potential proposed more. The lowest form at the site was taken, which needn't be the lowest in the cell. Where hops were searched, it then settled, step by step, into any lower minimum that it reaches with its electrons kept, either over less than 0.2 eV or, if that minimum is no hop away, by a way no higher than its lowest hop. Values are for the settled form unless they say otherwise. At charge 0 only forms with both H on metals were searched, and others may lie lower. At +2, which was searched less widely, the pair is H₂, or one H on metal with a hydroxyl near it. A hop moves an O or H by over 1.5 Å to another site, or changes what an H is bonded to. It keeps any trapped electrons at every minimum and saddle on its way, and in r²SCAN has a barrier back of at least 0.15 eV. Its barrier is r²SCAN's highest saddle over the start, with no zero-point energy or correction for images. Where it has several, those within 0.1 eV of that one were tested too, and some lower ones, as where its prefactor is large. Its rate adds the waiting time over any of them that lengthens the wait by a quarter or more in some method. An untested one may still be the slowest. A rate is along that one way, and counts no time in any minimum but the start. A hop's end may fall further. A single hop may be undone, so these aren't the activation energies of diffusion. A hop is a site's lowest of its sort in r²SCAN, even where the defect would sooner ionise. A site has no value where none of that sort was converged, and may have none where its search suggests a lower one, so those that have one needn't be typical. Nor has it one in a method in which the hop is shallow, with a filled level at its start or a counted saddle over the conduction edge or within 0.3 eV of it. Rates are from harmonic transition-state theory with quantum modes and no thermal expansion, times Skodje and Truhlar's tunnelling factor for a parabolic barrier. A prefactor is one saddle's rate divided by exp(−barrier/kT), so it includes the zero-point energy, which the barrier leaves out. Every method's rate has r²SCAN's prefactor, in which any other mode within 15 cm⁻¹ of zero counts as 15. Two sites of a cell that give the same values, as where they lead to one form, count once. The methods share their sites, so they can agree on a difference that is only the sites' scatter, and the margin is only about one standard error of a difference. Against the RPA at the same structures, 36 barriers of defects with H were on average 12% lower in r²SCAN, and 7 to 8% in HSE06 and DD-PBE0, while HISS's scattered by 12%. For 24 of bare vacancies, the root mean square difference was 5% in HSE06 and DD-PBE0, 10% in r²SCAN and 14% in HISS. Converged again in cells eight times as large, in r²SCAN at the lower cutoff, 61 barriers moved by 0.10 eV (root mean square; 12% of their mean), and most where the defect rearranges the film widely. Nine more had saddles whose filled level lay over r²SCAN's conduction edge or within 0.3 eV of it, and at least four of those ionised. Even with their electrons kept at the defect, the nine fell by 25% on average (17% in HSE06 at those structures), and two by over 75%. We found no measured barrier or rate that is known to be this defect's, so these values are unchecked. Models of films' anneals and transistors' drift that were built on like calculations have missed their tests against measurements."], "members": [{"member": "In:Ga:Zn = 2:1:0, cooled at 10 K/ps", "note": "Over 6 of 8 sites, with a standard error of about 1.42. In r²SCAN the defect would probably ionise first at 4 of them.", "r²SCAN": 6.4, "HSE06": 6.4, "DD-PBE0": 6.3, "HISS": 5.8, "HSE06, relaxed": 6.3}, {"member": "In:Ga:Zn = 2:1:1, cooled at 10 K/ps", "note": "Over 8 of 8 sites, with a standard error of about 0.69.", "r²SCAN": 9.3, "HSE06": 9.2, "DD-PBE0": 9.2, "HISS": 8.9, "HSE06, relaxed": 9.3}, {"member": "In:Ga:Zn = 4:2:3, cooled at 10 K/ps", "note": "Over 6 of 6 sites, with a standard error of about 1.17. In r²SCAN the defect would probably ionise first at 1 of them. At 1 of the 6 sites the hop is too fast for the theory in some method, and the mean takes its formula's rate all the same, up to kT/h.", "r²SCAN": 8.6, "HSE06": 8.3, "DD-PBE0": 8.2, "HISS": 7.7, "HSE06, relaxed": 8.3}, {"member": "In:Ga:Zn = 2:1:2, cooled at 10 K/ps", "note": "Over 5 of 7 sites, with a standard error of about 0.66.", "r²SCAN": 8.9, "HSE06": 8.8, "DD-PBE0": 8.8, "HISS": 8.3, "HSE06, relaxed": 8.8}, {"member": "In:Ga:Zn = 2:1:3, cooled at 10 K/ps", "note": "Over 6 of 7 sites, with a standard error of about 1.87. At 1 of the 7 sites the hop is too fast for the theory in some method, and the mean takes its formula's rate all the same, up to kT/h.", "r²SCAN": 7.5, "HSE06": 7.5, "DD-PBE0": 7.5, "HISS": 7.5, "HSE06, relaxed": 7.4}], "agreement": {"margin": 2.64, "all methods": {"on_each_member's_sign": {"agree": 5, "disagree": 0}, "on_each_pair's_order": {"agree": 1, "disagree": 0, "too_close_to_tell": 9}}, "HSE06 against r²SCAN": {"on_each_member's_sign": {"agree": 5, "disagree": 0}, "on_each_pair's_order": {"agree": 1, "disagree": 0, "too_close_to_tell": 9}, "mean_difference": -0.1, "mean_absolute_difference_as_percent_of_the_mean_size": 1.2, "mean_absolute_difference_in_changes_between_members_as_percent_of_their_mean_size": null}, "DD-PBE0 against r²SCAN": {"on_each_member's_sign": {"agree": 5, "disagree": 0}, "on_each_pair's_order": {"agree": 1, "disagree": 0, "too_close_to_tell": 9}, "mean_difference": -0.14, "mean_absolute_difference_as_percent_of_the_mean_size": 1.7, "mean_absolute_difference_in_changes_between_members_as_percent_of_their_mean_size": null}, "HISS against r²SCAN": {"on_each_member's_sign": {"agree": 5, "disagree": 0}, "on_each_pair's_order": {"agree": 1, "disagree": 0, "too_close_to_tell": 9}, "mean_difference": -0.5, "mean_absolute_difference_as_percent_of_the_mean_size": 6.1, "mean_absolute_difference_in_changes_between_members_as_percent_of_their_mean_size": null}, "HSE06, relaxed against r²SCAN": {"on_each_member's_sign": {"agree": 5, "disagree": 0}, "on_each_pair's_order": {"agree": 1, "disagree": 0, "too_close_to_tell": 9}, "mean_difference": -0.12, "mean_absolute_difference_as_percent_of_the_mean_size": 1.5, "mean_absolute_difference_in_changes_between_members_as_percent_of_their_mean_size": null}}}, {"quantity": "the mean over sites of the barrier of the lowest hop found at charge 0 (from two H on metals to one H on metal and a hydroxyl), in eV", "methods_and_checks": ["Plane-wave PAW DFT, in periodic amorphous cells of about 72 metal atoms that a learned potential quenched and r²SCAN relaxed. r²SCAN found the structures, and the hybrids are single points there. DD-PBE0 has 1/ε∞ of exact exchange, and HISS is a double range-separated hybrid. \"HSE06, relaxed\" is no single point, but has each structure converged again in HSE06. At each charge DFT relaxed starting structures about the site, and for a full shell that stayed there a learned potential proposed more. The lowest form at the site was taken, which needn't be the lowest in the cell. Where hops were searched, it then settled, step by step, into any lower minimum that it reaches with its electrons kept, either over less than 0.2 eV or, if that minimum is no hop away, by a way no higher than its lowest hop. Values are for the settled form unless they say otherwise. At charge 0 only forms with both H on metals were searched, and others may lie lower. At +2, which was searched less widely, the pair is H₂, or one H on metal with a hydroxyl near it. A hop moves an O or H by over 1.5 Å to another site, or changes what an H is bonded to. It keeps any trapped electrons at every minimum and saddle on its way, and in r²SCAN has a barrier back of at least 0.15 eV. Its barrier is r²SCAN's highest saddle over the start, with no zero-point energy or correction for images. Where it has several, those within 0.1 eV of that one were tested too, and some lower ones, as where its prefactor is large. Its rate adds the waiting time over any of them that lengthens the wait by a quarter or more in some method. An untested one may still be the slowest. A rate is along that one way, and counts no time in any minimum but the start. A hop's end may fall further. A single hop may be undone, so these aren't the activation energies of diffusion. A hop is a site's lowest of its sort in r²SCAN, even where the defect would sooner ionise. A site has no value where none of that sort was converged, and may have none where its search suggests a lower one, so those that have one needn't be typical. Nor has it one in a method in which the hop is shallow, with a filled level at its start or a counted saddle over the conduction edge or within 0.3 eV of it. Two sites of a cell that give the same values, as where they lead to one form, count once. The methods share their sites, so they can agree on a difference that is only the sites' scatter, and the margin is only about one standard error of a difference. Against the RPA at the same structures, 36 barriers of defects with H were on average 12% lower in r²SCAN, and 7 to 8% in HSE06 and DD-PBE0, while HISS's scattered by 12%. For 24 of bare vacancies, the root mean square difference was 5% in HSE06 and DD-PBE0, 10% in r²SCAN and 14% in HISS. Converged again in cells eight times as large, in r²SCAN at the lower cutoff, 61 barriers moved by 0.10 eV (root mean square; 12% of their mean), and most where the defect rearranges the film widely. Nine more had saddles whose filled level lay over r²SCAN's conduction edge or within 0.3 eV of it, and at least four of those ionised. Even with their electrons kept at the defect, the nine fell by 25% on average (17% in HSE06 at those structures), and two by over 75%. We found no measured barrier or rate that is known to be this defect's, so these values are unchecked. Models of films' anneals and transistors' drift that were built on like calculations have missed their tests against measurements."], "members": [{"member": "In:Ga:Zn = 2:1:0, cooled at 10 K/ps", "note": "Over 4 of 8 sites, with a standard error of about 0.17. In r²SCAN the defect would probably ionise first at 2 of them.", "r²SCAN": 1.32, "HSE06": 1.31, "DD-PBE0": 1.34, "HISS": 1.47}, {"member": "In:Ga:Zn = 2:1:1, cooled at 10 K/ps", "note": "Over 8 of 8 sites, with a standard error of about 0.17.", "r²SCAN": 0.93, "HSE06": 1.0, "DD-PBE0": 1.03, "HISS": 1.21, "HSE06, relaxed": 1.0}, {"member": "In:Ga:Zn = 4:2:3, cooled at 10 K/ps", "note": "Over 4 of 6 sites, with a standard error of about 0.23. In r²SCAN the defect would probably ionise first at 1 of them, and the hop is shallow at 1 of them, where a larger cell would probably lower its barrier.", "HSE06": 0.99, "DD-PBE0": 1.01, "HISS": 1.14, "HSE06, relaxed": 1.0}, {"member": "In:Ga:Zn = 2:1:2, cooled at 10 K/ps", "note": "Over 7 of 7 sites, with a standard error of about 0.14. In r²SCAN the hop is shallow at 3 of them, where a larger cell would probably lower its barrier.", "HSE06": 1.26, "DD-PBE0": 1.29, "HISS": 1.45, "HSE06, relaxed": 1.27}, {"member": "In:Ga:Zn = 2:1:3, cooled at 10 K/ps", "note": "Over 6 of 7 sites, with a standard error of about 0.15. In r²SCAN the hop is shallow at 2 of them, where a larger cell would probably lower its barrier.", "HSE06": 1.11, "DD-PBE0": 1.13, "HISS": 1.31, "HSE06, relaxed": 1.11}], "agreement": {"margin": 0.32, "all methods": {"on_each_member's_sign": {"agree": 5, "disagree": 0}, "on_each_pair's_order": {"agree": 0, "disagree": 0, "too_close_to_tell": 10}}, "DD-PBE0 against HSE06": {"on_each_member's_sign": {"agree": 5, "disagree": 0}, "on_each_pair's_order": {"agree": 0, "disagree": 0, "too_close_to_tell": 10}, "mean_difference": 0.026, "mean_absolute_difference_as_percent_of_the_mean_size": 2.3, "mean_absolute_difference_in_changes_between_members_as_percent_of_their_mean_size": null}, "HISS against HSE06": {"on_each_member's_sign": {"agree": 5, "disagree": 0}, "on_each_pair's_order": {"agree": 0, "disagree": 0, "too_close_to_tell": 10}, "mean_difference": 0.182, "mean_absolute_difference_as_percent_of_the_mean_size": 16.0, "mean_absolute_difference_in_changes_between_members_as_percent_of_their_mean_size": null}, "HSE06, relaxed against HSE06": {"on_each_member's_sign": {"agree": 4, "disagree": 0}, "on_each_pair's_order": {"agree": 0, "disagree": 0, "too_close_to_tell": 6}, "mean_difference": 0.005, "mean_absolute_difference_as_percent_of_the_mean_size": 0.5, "mean_absolute_difference_in_changes_between_members_as_percent_of_their_mean_size": null}, "r²SCAN against HSE06": {"on_each_member's_sign": {"agree": 2, "disagree": 0}, "on_each_pair's_order": {"agree": 0, "disagree": 0, "too_close_to_tell": 1}, "mean_difference": -0.03, "mean_absolute_difference_as_percent_of_the_mean_size": 3.5, "mean_absolute_difference_in_changes_between_members_as_percent_of_their_mean_size": null}}}, {"quantity": "the mean over sites of log10 of the rate per second of the lowest hop found at charge 0 (from two H on metals to one H on metal and a hydroxyl), at 400 °C", "methods_and_checks": ["Plane-wave PAW DFT, in periodic amorphous cells of about 72 metal atoms that a learned potential quenched and r²SCAN relaxed. r²SCAN found the structures, and the hybrids are single points there. DD-PBE0 has 1/ε∞ of exact exchange, and HISS is a double range-separated hybrid. \"HSE06, relaxed\" is no single point, but has each structure converged again in HSE06. At each charge DFT relaxed starting structures about the site, and for a full shell that stayed there a learned potential proposed more. The lowest form at the site was taken, which needn't be the lowest in the cell. Where hops were searched, it then settled, step by step, into any lower minimum that it reaches with its electrons kept, either over less than 0.2 eV or, if that minimum is no hop away, by a way no higher than its lowest hop. Values are for the settled form unless they say otherwise. At charge 0 only forms with both H on metals were searched, and others may lie lower. At +2, which was searched less widely, the pair is H₂, or one H on metal with a hydroxyl near it. A hop moves an O or H by over 1.5 Å to another site, or changes what an H is bonded to. It keeps any trapped electrons at every minimum and saddle on its way, and in r²SCAN has a barrier back of at least 0.15 eV. Its barrier is r²SCAN's highest saddle over the start, with no zero-point energy or correction for images. Where it has several, those within 0.1 eV of that one were tested too, and some lower ones, as where its prefactor is large. Its rate adds the waiting time over any of them that lengthens the wait by a quarter or more in some method. An untested one may still be the slowest. A rate is along that one way, and counts no time in any minimum but the start. A hop's end may fall further. A single hop may be undone, so these aren't the activation energies of diffusion. A hop is a site's lowest of its sort in r²SCAN, even where the defect would sooner ionise. A site has no value where none of that sort was converged, and may have none where its search suggests a lower one, so those that have one needn't be typical. Nor has it one in a method in which the hop is shallow, with a filled level at its start or a counted saddle over the conduction edge or within 0.3 eV of it. Rates are from harmonic transition-state theory with quantum modes and no thermal expansion, times Skodje and Truhlar's tunnelling factor for a parabolic barrier. A prefactor is one saddle's rate divided by exp(−barrier/kT), so it includes the zero-point energy, which the barrier leaves out. Every method's rate has r²SCAN's prefactor, in which any other mode within 15 cm⁻¹ of zero counts as 15. Two sites of a cell that give the same values, as where they lead to one form, count once. The methods share their sites, so they can agree on a difference that is only the sites' scatter, and the margin is only about one standard error of a difference. Against the RPA at the same structures, 36 barriers of defects with H were on average 12% lower in r²SCAN, and 7 to 8% in HSE06 and DD-PBE0, while HISS's scattered by 12%. For 24 of bare vacancies, the root mean square difference was 5% in HSE06 and DD-PBE0, 10% in r²SCAN and 14% in HISS. Converged again in cells eight times as large, in r²SCAN at the lower cutoff, 61 barriers moved by 0.10 eV (root mean square; 12% of their mean), and most where the defect rearranges the film widely. Nine more had saddles whose filled level lay over r²SCAN's conduction edge or within 0.3 eV of it, and at least four of those ionised. Even with their electrons kept at the defect, the nine fell by 25% on average (17% in HSE06 at those structures), and two by over 75%. We found no measured barrier or rate that is known to be this defect's, so these values are unchecked. Models of films' anneals and transistors' drift that were built on like calculations have missed their tests against measurements."], "members": [{"member": "In:Ga:Zn = 2:1:0, cooled at 10 K/ps", "note": "Over 4 of 8 sites, with a standard error of about 1.00. In r²SCAN the defect would probably ionise first at 2 of them.", "r²SCAN": 4.0, "HSE06": 4.0, "DD-PBE0": 3.8, "HISS": 2.8}, {"member": "In:Ga:Zn = 2:1:1, cooled at 10 K/ps", "note": "Over 8 of 8 sites, with a standard error of about 1.07.", "r²SCAN": 6.9, "HSE06": 6.4, "DD-PBE0": 6.2, "HISS": 4.9, "HSE06, relaxed": 6.4}, {"member": "In:Ga:Zn = 4:2:3, cooled at 10 K/ps", "note": "Over 4 of 6 sites, with a standard error of about 1.55. In r²SCAN the defect would probably ionise first at 1 of them, and the hop is shallow at 1 of them, where a larger cell would probably lower its barrier.", "HSE06": 6.4, "DD-PBE0": 6.2, "HISS": 5.2, "HSE06, relaxed": 6.3}, {"member": "In:Ga:Zn = 2:1:2, cooled at 10 K/ps", "note": "Over 7 of 7 sites, with a standard error of about 0.87. In r²SCAN the hop is shallow at 3 of them, where a larger cell would probably lower its barrier.", "HSE06": 4.6, "DD-PBE0": 4.4, "HISS": 3.2, "HSE06, relaxed": 4.5}, {"member": "In:Ga:Zn = 2:1:3, cooled at 10 K/ps", "note": "Over 6 of 7 sites, with a standard error of about 1.04. In r²SCAN the hop is shallow at 2 of them, where a larger cell would probably lower its barrier.", "HSE06": 5.4, "DD-PBE0": 5.3, "HISS": 3.9, "HSE06, relaxed": 5.4}], "agreement": {"margin": 2.19, "all methods": {"on_each_member's_sign": {"agree": 5, "disagree": 0}, "on_each_pair's_order": {"agree": 1, "disagree": 0, "too_close_to_tell": 9}}, "DD-PBE0 against HSE06": {"on_each_member's_sign": {"agree": 5, "disagree": 0}, "on_each_pair's_order": {"agree": 2, "disagree": 0, "too_close_to_tell": 8}, "mean_difference": -0.18, "mean_absolute_difference_as_percent_of_the_mean_size": 3.4, "mean_absolute_difference_in_changes_between_members_as_percent_of_their_mean_size": null}, "HISS against HSE06": {"on_each_member's_sign": {"agree": 5, "disagree": 0}, "on_each_pair's_order": {"agree": 1, "disagree": 0, "too_close_to_tell": 9}, "mean_difference": -1.36, "mean_absolute_difference_as_percent_of_the_mean_size": 25.4, "mean_absolute_difference_in_changes_between_members_as_percent_of_their_mean_size": null}, "HSE06, relaxed against HSE06": {"on_each_member's_sign": {"agree": 4, "disagree": 0}, "on_each_pair's_order": {"agree": 0, "disagree": 0, "too_close_to_tell": 6}, "mean_difference": -0.05, "mean_absolute_difference_as_percent_of_the_mean_size": 0.9, "mean_absolute_difference_in_changes_between_members_as_percent_of_their_mean_size": null}, "r²SCAN against HSE06": {"on_each_member's_sign": {"agree": 2, "disagree": 0}, "on_each_pair's_order": {"agree": 1, "disagree": 0}, "mean_difference": 0.25, "mean_absolute_difference_as_percent_of_the_mean_size": 4.8, "mean_absolute_difference_in_changes_between_members_as_percent_of_their_mean_size": 20.8}}}, {"quantity": "the mean over sites of the barrier of the lowest hop found at charge 0 (from two H on metals to H₂), in eV", "methods_and_checks": ["Plane-wave PAW DFT, in periodic amorphous cells of about 72 metal atoms that a learned potential quenched and r²SCAN relaxed. r²SCAN found the structures, and the hybrids are single points there. DD-PBE0 has 1/ε∞ of exact exchange, and HISS is a double range-separated hybrid. \"HSE06, relaxed\" is no single point, but has each structure converged again in HSE06. At each charge DFT relaxed starting structures about the site, and for a full shell that stayed there a learned potential proposed more. The lowest form at the site was taken, which needn't be the lowest in the cell. Where hops were searched, it then settled, step by step, into any lower minimum that it reaches with its electrons kept, either over less than 0.2 eV or, if that minimum is no hop away, by a way no higher than its lowest hop. Values are for the settled form unless they say otherwise. At charge 0 only forms with both H on metals were searched, and others may lie lower. At +2, which was searched less widely, the pair is H₂, or one H on metal with a hydroxyl near it. A hop moves an O or H by over 1.5 Å to another site, or changes what an H is bonded to. It keeps any trapped electrons at every minimum and saddle on its way, and in r²SCAN has a barrier back of at least 0.15 eV. Its barrier is r²SCAN's highest saddle over the start, with no zero-point energy or correction for images. Where it has several, those within 0.1 eV of that one were tested too, and some lower ones, as where its prefactor is large. Its rate adds the waiting time over any of them that lengthens the wait by a quarter or more in some method. An untested one may still be the slowest. A rate is along that one way, and counts no time in any minimum but the start. A hop's end may fall further. A single hop may be undone, so these aren't the activation energies of diffusion. A hop is a site's lowest of its sort in r²SCAN, even where the defect would sooner ionise. A site has no value where none of that sort was converged, and may have none where its search suggests a lower one, so those that have one needn't be typical. Nor has it one in a method in which the hop is shallow, with a filled level at its start or a counted saddle over the conduction edge or within 0.3 eV of it. Two sites of a cell that give the same values, as where they lead to one form, count once. The methods share their sites, so they can agree on a difference that is only the sites' scatter, and the margin is only about one standard error of a difference. Against the RPA at the same structures, 36 barriers of defects with H were on average 12% lower in r²SCAN, and 7 to 8% in HSE06 and DD-PBE0, while HISS's scattered by 12%. For 24 of bare vacancies, the root mean square difference was 5% in HSE06 and DD-PBE0, 10% in r²SCAN and 14% in HISS. Converged again in cells eight times as large, in r²SCAN at the lower cutoff, 61 barriers moved by 0.10 eV (root mean square; 12% of their mean), and most where the defect rearranges the film widely. Nine more had saddles whose filled level lay over r²SCAN's conduction edge or within 0.3 eV of it, and at least four of those ionised. Even with their electrons kept at the defect, the nine fell by 25% on average (17% in HSE06 at those structures), and two by over 75%. We found no measured barrier or rate that is known to be this defect's, so these values are unchecked. Models of films' anneals and transistors' drift that were built on like calculations have missed their tests against measurements."], "members": [{"member": "In:Ga:Zn = 2:1:1, cooled at 10 K/ps", "note": "Over 7 of 8 sites, with a standard error of about 0.09. In r²SCAN the hop is shallow at 3 of them, where a larger cell would probably lower its barrier.", "HSE06": 1.44, "DD-PBE0": 1.49, "HISS": 1.71, "HSE06, relaxed": 1.44}, {"member": "In:Ga:Zn = 4:2:3, cooled at 10 K/ps", "note": "Over 4 of 6 sites, with a standard error of about 0.17. In r²SCAN the defect would probably ionise first at 1 of them, and the hop is shallow at 4 of them, where a larger cell would probably lower its barrier.", "HSE06": 1.46, "DD-PBE0": 1.51, "HISS": 1.7, "HSE06, relaxed": 1.47}, {"member": "In:Ga:Zn = 2:1:2, cooled at 10 K/ps", "note": "Over 6 of 7 sites, with a standard error of about 0.17. In r²SCAN the hop is shallow at 3 of them, where a larger cell would probably lower its barrier.", "HSE06": 1.59, "DD-PBE0": 1.63, "HISS": 1.82, "HSE06, relaxed": 1.6}], "agreement": {"margin": 0.25, "all methods": {"on_each_member's_sign": {"agree": 3, "disagree": 0}, "on_each_pair's_order": {"agree": 0, "disagree": 0, "too_close_to_tell": 3}}, "DD-PBE0 against HSE06": {"on_each_member's_sign": {"agree": 3, "disagree": 0}, "on_each_pair's_order": {"agree": 0, "disagree": 0, "too_close_to_tell": 3}, "mean_difference": 0.0467, "mean_absolute_difference_as_percent_of_the_mean_size": 3.1, "mean_absolute_difference_in_changes_between_members_as_percent_of_their_mean_size": null}, "HISS against HSE06": {"on_each_member's_sign": {"agree": 3, "disagree": 0}, "on_each_pair's_order": {"agree": 0, "disagree": 0, "too_close_to_tell": 3}, "mean_difference": 0.247, "mean_absolute_difference_as_percent_of_the_mean_size": 16.5, "mean_absolute_difference_in_changes_between_members_as_percent_of_their_mean_size": null}, "HSE06, relaxed against HSE06": {"on_each_member's_sign": {"agree": 3, "disagree": 0}, "on_each_pair's_order": {"agree": 0, "disagree": 0, "too_close_to_tell": 3}, "mean_difference": 0.00667, "mean_absolute_difference_as_percent_of_the_mean_size": 0.4, "mean_absolute_difference_in_changes_between_members_as_percent_of_their_mean_size": null}}}, {"quantity": "the mean over sites of log10 of the rate per second of the lowest hop found at charge 0 (from two H on metals to H₂), at 400 °C", "methods_and_checks": ["Plane-wave PAW DFT, in periodic amorphous cells of about 72 metal atoms that a learned potential quenched and r²SCAN relaxed. r²SCAN found the structures, and the hybrids are single points there. DD-PBE0 has 1/ε∞ of exact exchange, and HISS is a double range-separated hybrid. \"HSE06, relaxed\" is no single point, but has each structure converged again in HSE06. At each charge DFT relaxed starting structures about the site, and for a full shell that stayed there a learned potential proposed more. The lowest form at the site was taken, which needn't be the lowest in the cell. Where hops were searched, it then settled, step by step, into any lower minimum that it reaches with its electrons kept, either over less than 0.2 eV or, if that minimum is no hop away, by a way no higher than its lowest hop. Values are for the settled form unless they say otherwise. At charge 0 only forms with both H on metals were searched, and others may lie lower. At +2, which was searched less widely, the pair is H₂, or one H on metal with a hydroxyl near it. A hop moves an O or H by over 1.5 Å to another site, or changes what an H is bonded to. It keeps any trapped electrons at every minimum and saddle on its way, and in r²SCAN has a barrier back of at least 0.15 eV. Its barrier is r²SCAN's highest saddle over the start, with no zero-point energy or correction for images. Where it has several, those within 0.1 eV of that one were tested too, and some lower ones, as where its prefactor is large. Its rate adds the waiting time over any of them that lengthens the wait by a quarter or more in some method. An untested one may still be the slowest. A rate is along that one way, and counts no time in any minimum but the start. A hop's end may fall further. A single hop may be undone, so these aren't the activation energies of diffusion. A hop is a site's lowest of its sort in r²SCAN, even where the defect would sooner ionise. A site has no value where none of that sort was converged, and may have none where its search suggests a lower one, so those that have one needn't be typical. Nor has it one in a method in which the hop is shallow, with a filled level at its start or a counted saddle over the conduction edge or within 0.3 eV of it. Rates are from harmonic transition-state theory with quantum modes and no thermal expansion, times Skodje and Truhlar's tunnelling factor for a parabolic barrier. A prefactor is one saddle's rate divided by exp(−barrier/kT), so it includes the zero-point energy, which the barrier leaves out. Every method's rate has r²SCAN's prefactor, in which any other mode within 15 cm⁻¹ of zero counts as 15. Two sites of a cell that give the same values, as where they lead to one form, count once. The methods share their sites, so they can agree on a difference that is only the sites' scatter, and the margin is only about one standard error of a difference. Against the RPA at the same structures, 36 barriers of defects with H were on average 12% lower in r²SCAN, and 7 to 8% in HSE06 and DD-PBE0, while HISS's scattered by 12%. For 24 of bare vacancies, the root mean square difference was 5% in HSE06 and DD-PBE0, 10% in r²SCAN and 14% in HISS. Converged again in cells eight times as large, in r²SCAN at the lower cutoff, 61 barriers moved by 0.10 eV (root mean square; 12% of their mean), and most where the defect rearranges the film widely. Nine more had saddles whose filled level lay over r²SCAN's conduction edge or within 0.3 eV of it, and at least four of those ionised. Even with their electrons kept at the defect, the nine fell by 25% on average (17% in HSE06 at those structures), and two by over 75%. We found no measured barrier or rate that is known to be this defect's, so these values are unchecked. Models of films' anneals and transistors' drift that were built on like calculations have missed their tests against measurements."], "members": [{"member": "In:Ga:Zn = 2:1:1, cooled at 10 K/ps", "note": "Over 7 of 8 sites, with a standard error of about 0.58. In r²SCAN the hop is shallow at 3 of them, where a larger cell would probably lower its barrier.", "HSE06": 3.6, "DD-PBE0": 3.2, "HISS": 1.6, "HSE06, relaxed": 3.6}, {"member": "In:Ga:Zn = 4:2:3, cooled at 10 K/ps", "note": "Over 4 of 6 sites, with a standard error of about 1.09. In r²SCAN the defect would probably ionise first at 1 of them, and the hop is shallow at 4 of them, where a larger cell would probably lower its barrier.", "HSE06": 3.1, "DD-PBE0": 2.8, "HISS": 1.3, "HSE06, relaxed": 3.0}, {"member": "In:Ga:Zn = 2:1:2, cooled at 10 K/ps", "note": "Over 6 of 7 sites, with a standard error of about 1.26. In r²SCAN the hop is shallow at 3 of them, where a larger cell would probably lower its barrier.", "HSE06": 2.0, "DD-PBE0": 1.7, "HISS": 0.3, "HSE06, relaxed": 1.9}], "agreement": {"margin": 1.78, "all methods": {"on_each_member's_sign": {"agree": 0, "disagree": 0, "too_close_to_tell": 3}, "on_each_pair's_order": {"agree": 0, "disagree": 0, "too_close_to_tell": 3}}, "DD-PBE0 against HSE06": {"on_each_member's_sign": {"agree": 2, "disagree": 0, "too_close_to_tell": 1}, "on_each_pair's_order": {"agree": 0, "disagree": 0, "too_close_to_tell": 3}, "mean_difference": -0.333, "mean_absolute_difference_as_percent_of_the_mean_size": 11.5, "mean_absolute_difference_in_changes_between_members_as_percent_of_their_mean_size": null}, "HISS against HSE06": {"on_each_member's_sign": {"agree": 0, "disagree": 0, "too_close_to_tell": 3}, "on_each_pair's_order": {"agree": 0, "disagree": 0, "too_close_to_tell": 3}, "mean_difference": -1.83, "mean_absolute_difference_as_percent_of_the_mean_size": 63.2, "mean_absolute_difference_in_changes_between_members_as_percent_of_their_mean_size": null}, "HSE06, relaxed against HSE06": {"on_each_member's_sign": {"agree": 3, "disagree": 0}, "on_each_pair's_order": {"agree": 0, "disagree": 0, "too_close_to_tell": 3}, "mean_difference": -0.0667, "mean_absolute_difference_as_percent_of_the_mean_size": 2.3, "mean_absolute_difference_in_changes_between_members_as_percent_of_their_mean_size": null}}}]}